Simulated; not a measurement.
{"formula": "Zr2SbS", "space_group": "R3m", "property": "relaxed structure and formation energy", "method": {"name": "r²SCAN", "program": "dft", "known_error": "On compounds other than oxides and halides in our tests, it missed measured formation enthalpies by 0.06 eV per atom and volumes by 1.6% on average. Its competing phases and elements may have used any of our builds. Put on one zero, their energies agreed within 0.13 meV per atom in nine of ten, but about one magnetic run in fifty ended in another state."}, "notes": ["A learned potential took the relaxation's first steps, and DFT finished it. No distortion of lower symmetry was looked for, except any that an order of spins or orbitals brings, so the crystal may be unstable against one.", "The values with spin–orbit coupling rest on a further run, with no atom moved. All the others leave it out.", "The hull is built from a list of measured and predicted phases of these elements, in the same method. Most of those were relaxed by a learned potential and then loosely by DFT, which in a few left the potential's cell as it was.", "In our tests the cohesive energies of 22 transition metals missed by 0.4 eV per atom on average, and a compound carries its elements' errors in proportion.", "The states at the Fermi level are averaged over about 0.1 eV.", "A label such as Zr1 counts that element's sites, in the structure's order.", "Our list of phases has no other structure of this formula, so none was compared."], "values": {"formation_energy_eV_per_atom": -1.223, "energy_above_hull_meV_per_atom": 114, "cohesive_energy_eV_per_atom": 5.44, "band_gap_eV": 0.0, "states_at_fermi_level_per_eV_per_atom": 0.59, "unenhanced_sommerfeld_coefficient_mJ_per_K2_per_mol_of_atoms": 1.39, "density_g_per_cm3": 6.68, "volume_Å3_per_atom": 20.91, "magnetic_order": "none", "formation_energy_with_spin_orbit_eV_per_atom": -1.224, "band_gap_with_spin_orbit_eV": 0.0, "states_at_fermi_level_with_spin_orbit_per_eV_per_atom": 0.59, "dimensions_of_bonding": 3, "is_polar": true, "nearest_neighbours_Å": {"Zr–S": 2.57, "Zr–Sb": 2.95}, "neighbours": {"Zr1": "3 S at 2.57 Å, 3 Sb at 2.95 Å and 9 Zr (3 at 3.50 and 6 at 3.79 Å)", "Zr2": "3 S at 2.59 Å, 3 Sb at 2.98 Å and 9 Zr (3 at 3.50 and 6 at 3.79 Å)", "Sb": "6 Zr (3 at 2.95 and 3 at 2.98 Å)", "S": "6 Zr (3 at 2.57 and 3 at 2.59 Å) [SZr₆ octahedron, angles 85 to 95°]"}, "shortest_distances_of_other_pairs_Å": {"Sb–Sb": 3.79}, "lowest_mixture_of_other_formulas": [{"formula": "ZrS", "space_group": "P-6m2", "share_of_atoms": 0.5, "formation_energy_eV_per_atom": -1.859, "structure_is_by_analogy": true}, {"formula": "ZrSb", "space_group": "Cmcm", "share_of_atoms": 0.5, "formation_energy_eV_per_atom": -0.814, "structure_is_from": "the Materials Project"}], "energy_above_that_mixture_meV_per_atom": 114}, "structure": {"cell": {"a": 3.785, "c": 20.217}, "sites": [["Zr", "3a", 0, 0, 0], ["Zr", "3a", 0, 0, 0.1982], ["Sb", "3a", 0, 0, 0.4313], ["S", "3a", 0, 0, 0.5999]], "relaxed_in": "r²SCAN", "before_relaxation": {"source": "a calculated one from the Alexandria database", "space_group": "R3m", "cell": {"a": 3.79, "c": 20.355}, "sites": [["Zr", "3a", 0, 0, 0], ["Zr", "3a", 0, 0, 0.1991], ["Sb", "3a", 0, 0, 0.4319], ["S", "3a", 0, 0, 0.6]]}}, "notes_on_the_results": {"notes": ["Through its 3 S, each Zr shares edges with 3 Zr, and corners with 9 Zr (Zr–S–Zr 94 to 179°). That count leaves out Sb.", "The formation energy is relative to ω-Zr (lower in r²SCAN than its usual form), rhombohedral Sb and orthorhombic S₈.", "No lower state came from starting with parallel or opposed spins."]}, "run_times": {"relaxation_and_ground_state": ["The learned potential PET-MAD, first guess at the structure, which DFT may not use (4 atoms): 11 s on 4 vCPUs (AMD EPYC).", "r²SCAN single point, 10 runs: from 4 s (4 atoms, 400 k-points, light settings) to 33 s (8 atoms, 200 k-points, spin-polarised, light settings) on 4 vCPUs, summing to 2.0 min.", "r²SCAN relaxation (4 atoms, 500 k-points, 6 steps): 12 s on 4 vCPUs (AMD EPYC).", "r²SCAN relaxation (4 atoms, 2,916 k-points, 6 steps): 40 s on 16 vCPUs (Intel Xeon).", "r²SCAN single point with band energies (4 atoms, 578 k-points, bands at 300 k-points): 32 s on 4 vCPUs (Intel Xeon).", "r²SCAN single point with density of states (4 atoms, 1,728 k-points): 13 s on 4 vCPUs (AMD EPYC).", "r²SCAN+SOC single point with density of states (4 atoms, 1,728 k-points): 21 s on 16 vCPUs (Intel Xeon).", "Together these used 29 vCPU-minutes."]}}